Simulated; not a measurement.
{"formula": "Na2NpO4", "space_group": "Pbam", "property": "altermagnetism and spin splitting", "method": {"name": "r²SCAN+U (U = 1 eV on Np)", "program": "dft", "known_error": "Its classing of a given order agreed with a second analysis for all 137 antiferromagnets in our tests, so it is as sure as the calculated order and structure."}, "notes": ["The values leave out spin–orbit coupling.", "The remaining notes are on the crystal's structure and ground state.", "The moments on neptunium are the spins alone, without the orbital moment, which opposes the spin and is usually as large or larger. The real moments on neptunium, and their order, may be quite different, or they may vanish.", "With spin–orbit coupling a gap in r²SCAN+U is usually too narrow, so it needn't be nearer the real one than the gap without.", "r²SCAN+U can choose the wrong magnetic order, or give one to a crystal that really has none."], "structure": {"cell": {"a": 5.697, "b": 9.621, "c": 3.476}, "sites": [["Na", "4g", 0.062, 0.3172, 0], ["Np", "2b", 0, 0, 0.5], ["O", "4g", 0.2126, 0.0541, 0], ["O", "4h", 0.1393, 0.8217, 0.5]], "relaxed_in": "r²SCAN+U (U = 1 eV on Np)", "starting_structure": "a calculated one from the Open Quantum Materials Database"}, "values": {"is_altermagnet": false, "largest_spin_moment_within_a_sphere_μB": 0.92, "best_other_order_less_best_altermagnet_meV_per_magnetic_atom": -5.2}, "ground_state": {"method": "r²SCAN+U", "program": "dft", "energy_above_hull_meV_per_atom": 0, "magnetic_order": "antiferromagnetic"}, "notes_on_the_results": {"notes": ["In the calculated order, spins are opposed in all of the Np–Np pairs at 3.48 Å. The real crystal's pattern can be another.", "It isn't an altermagnet, since a translation takes one spin's atoms to the other's, which makes the two spins' bands the same at every k-point. Of the orders that were searched, the best altermagnet lies 5.2 meV per Np higher. That compares the best order of each sort on the structure and k-points of the search's rougher runs, and so leaves out what each gains by relaxing."]}}